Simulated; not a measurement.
{"film": "CuAl", "face": "η₂-CuAl(001)", "precursor": "Cu(dmap)2", "co_reactants": ["Al(CH3)3"], "abbreviations": {"Hdmap": "1-dimethylamino-2-propanol, C5H13NO", "dmap": "1-dimethylamino-2-propoxide, C5H12NO"}, "about": "A calculated cycle of thermal atomic layer deposition (ALD), in growth on one face of the film itself, so it says nothing of nucleation on another material. Its values are calculated, and use a measurement only where they say so. The precursor and the process may never have been tried, and volatility wasn't calculated. * marks an adsorbed species, (g) a gas and (s) a solid. Formulas show which atoms are joined, and no multiple bonds.", "caveat": "In rev-vdW-DF2's tests of this slab with Cl, CO and an adatom, a finer k-mesh than the energies' moved an energy of adsorption by up to 0.02 eV (1.6%), a wider cell (where the site was the same) by 0.01 eV (1.1%), and more held layers by 0.05 eV (3.6%), where the percentages are of those energies' mean size. The film is taken to be this form of the crystal, though it may grow in another, or be amorphous.", "series": ["Thermal ALD on η₂-CuAl(001) with Al(CH3)3, in which the metal's precursor changes", "Thermal ALD on η₂-CuAl(001) from Cu(dmap)2, in which the co-reactant changes", "Thermal ALD from Cu(dmap)2 and Al(CH3)3, in which the film or its face changes"], "conditions": "Cu(dmap)2 at 10 Pa for 2 s, then Al(CH3)3 at 100 Pa for 10 s, each followed by 5 s in vacuum. Single Al(CH3)3 units are in equilibrium with larger molecules, which are taken to land as such units with no barrier.", "method": {"slab": "The slab was cut from the crystal at rev-vdW-DF2's lattice (a = 12.064, b = 4.085, c = 6.914 Å), and is 11.3 Å thick, with its lowest 70% of atoms held and Al and Cu outermost. That cell is monoclinic, with β = 124.9°. In rev-vdW-DF2 it had the lowest surface energy of 43 endings of 6 low-index faces that aren't polar, each in its smallest cell, at chemical potentials midway between those of the film's equilibria with its two neighbouring solids.", "dft": "Plane-wave PAW DFT in our DFT code. Each adsorbed fragment and each step was calculated alone on a slab about 11 to 14 Å wide. Learned potentials proposed poses and paths, and rev-vdW-DF2 gave the structures and the adsorbates' harmonic vibrations. r²SCAN+rVV10, optB88-vdW and RPBE are single points on those. optB88-vdW is close kin to rev-vdW-DF2, so their agreement shows little. RPBE has no dispersion, and can leave a molecule unbound on those structures, which acts as a false barrier to its landing, so its kinetics means little for bulky precursors.", "network": "The steps were listed by rule: the loss of each ligand, the scissions of small fragments, chosen transfers of H and of ligands, and the ways to volatile products. A step outside that list may be faster. A metal complex or silane that any of our cycles doses is taken only in the pose in which it lands, even where a step makes it on the face. Some have a form that is lower by 0.2 to about 2 eV, so such a step can be far too slow. A larger ligand breaks down only by the one or two routes that a rough search with the learned potential PET-MAD found easiest, and takes H in one order. That choice matters: for one Ru precursor, adding other cycles' carbon fragments cut the growth 7 to 600 times, and the precursor's own deposition thousands of times. The co-reactant by itself runs on all this cycle's steps, which depend on the precursor's ligands, so its own deposit, and whether growth counts as self-limited, can differ greatly between cycles on one face.", "rates": "Harmonic transition-state theory, on the adsorbates' own modes less a saddle's lowest, with those under 50 cm⁻¹ raised to that, and ideal gases with their full entropy. There's no tunnelling, and equivalent paths count once. Diffusion and a molecule's landing in its adsorbed state are assumed to have no barrier. An atom joins or leaves a solid, with no barrier, as a bare adatom. On a flat face a lone one usually lies well above the solid, so the last ligand may leave more easily at a real step or island. A metal atom can also do so with one of the face's O, as at a kink, and in a further run with one halogen. Either can give etching, which may or may not be real. Where DFT's layers of a compound film's own elements, or of Al or Zn, gather into islands, atoms also pass straight between those and the solids, which can speed etching as well as growth, though a step's values are a lone adatom's. Other atoms first have to leave theirs.", "simulation": "Our own mean-field rate equations, with 15 sites a nm² and nothing fitted to measurements, ran from the clean face for up to 100 cycles. Residues can go on building up for thousands, so even a growth that isn't marked as still changing may later fall, or stop. By-products never return, one with a metal, Si or B but no C or H leaves no faster than its vapour pressure in that functional allows (where it isn't also a reactant, and the calculated solids and 100 Pa of O2 can make it up; RPBE's is often many powers of ten above the others', and can give false etching), and the face keeps its structure. In a cycle, residues stay on top and block the face, and a solid that their chemical potentials favour is only noted. The precursor was also run by itself, on the steps that all its cycles on this face share, and once more with its metal's carbides, nitrides, oxides and phosphides free to grow and one atomic layer of the film within reach. Any carbon of its own can also become graphite, with no barrier, in a third such run, and in no other. In those three its own O, and its N except on a nitride, are crowded as its other fragments are. No other solid has a surface of its own, so the model can miss the growth of an oxide that ends a real window. The cycles ended sooner only where they repeated exactly, or were very slow to integrate. Any others are marked as still changing if their deposit varied by over 5% plus 0.005 atoms a nm² in the last 30, unless they swing. A swing's mean can depend on the time steps. The metal and each calculated compound of the film's two elements can grow, with no barrier to nucleation or to mixing, though a bare metal atom reaches a compound only through its pure solid, and one atomic layer of the earlier film can react in each cycle, or in the whole of a reactant's run by itself. Many windows rest on that depth. Bare foreign adatoms that are under 1e-20 a site name no solid, unless the face also holds islands of them, or bare carbon chains.", "crowding": "A fragment's binding weakens as in DFT's layers of it, or of one with the same two or more atoms other than H, and steeply beyond the densest, which a small cell can make too sharp for a large ligand. Any other, and NH3, is raised by the layer's spreading pressure times its van der Waals footprint, and if it's volatile by at most its binding. Any attraction in DFT's layers is left out, unless single atoms gather into islands. A gas with a calculated vapour pressure counts as volatile above 1e-4 Pa, a sharp switch that can itself start or stop the growth. Only this cycle's own layers lend their curves, so another cycle on this face may crowd the same fragment differently. A molecule that may lie on top of the layer takes almost no room, so one that evaporates slowly can pile up past a layer. A metal complex's saddle is raised as its reactants are, and any other by the mean of its two sides. There are no hydrogen bonds between unlike species, so NH3 and H2O are hindered too much. In 5678 of our rev-vdW-DF2 calculations of a fragment or a saddle in a layer of another, made after this rule was chosen, the mean rise was 0.52 eV, and 0.80 eV by this rule, whose mean error was 0.50 eV (77% of the rises' mean size). 40% of those layers were of O, CO, Cl or F, and 75% on pure metals. A full layer can jam, since a step's products need their whole size in it, which can give a false lack of growth. Growth can be very sensitive to those sizes: making one residue 7% smaller cut one cycle's a hundredfold, and giving fragments that differ only in H their own sizes, in place of one, moved some onsets by over 200 K, in several functionals alike. The model also assumes that H crowds only H, that bare metal atoms crowd only each other, that a co-reactant's own O, N, halogen, Si, B, Al or Zn species crowd only each other (but for O beside a halide or oxide precursor), and that all the rest crowd each other. In DFT's layers those groups do crowd each other. The assumption stands in for a real layer's defects and for reactions on top of it, so the groups' amounts can add up to more than a real face holds. One further run has a single group. Where a layer was calculated in two cells, and its lone fragment binds more strongly in the wider one than in the narrower, that gain is left out, as is any smaller repulsion."}, "checks_against_measurements": ["This model missed our pass mark against published processes (70% of each outcome right, and temperatures within 50 K, better than guessing their median and 75% in order). So did an earlier version, whose cases guided its changes. It ran at its own doses, on flat faces, and is fitted to no case, but wasn't built blind to any. Growth counted, self-limited or not, at any temperature that the paper tried, unless one foreign solid stayed favoured. The figures are rev-vdW-DF2's. Its new cases are too few for a pass. Of 6 processes that grew the metal, it grew it in 3, but all of those are just old cases with one more dose. In 6 that grew an oxide or a nitride, it grew no metal, but nothing else either. For 7 precursors, its temperatures of decomposition were a mean 219 K from the published ones (42% of the absolute temperature; +162 K with its sign), or 120 K (23%; +40 K) if their carbon can become graphite, against 85 K for guessing their median. Many of the published ones are only upper bounds, and one is disputed. On the old cases, which are no test of the changes, it grew the metal in 19 of the 24 that did (RPBE in 4, and rev-vdW-DF2 in 2 if every adsorbate crowds every other), and wrongly in 3 of the 11 that didn't. It was off by 78 K (16%; +58 K) in 18 lowest reported temperatures of growth, against 47 K for guessing, and by 267 K (50%; +255 K) in 8 of decomposition, or 126 K (24%; +37 K) with graphite, against 86 K. Temperatures outside 50 to 650 °C count as those ends, and without graphite 9 of the 15 precursors didn't decompose below 650 °C. Most of the processes that grew the metal burn the ligands of Ru, Rh or Ir, and none confirms the model's growth from a chloride, or of a silicide or an aluminide.", "The model also missed our pass mark on published processes for Co, Cu, Ni, Pt, W and four nitrides, with no silicide or aluminide among them. They were listed beforehand, but the model was then changed after runs on closely related cycles, and a few weren't calculated. In rev-vdW-DF2 it grew the metal in 13 of 15 that did (7 if every adsorbate crowds every other, and 4 in RPBE), though two of those were only a Cu precursor's own decomposition. The count stayed at 13 until more of nitrogen's steps were added, which made it 14, but that came after these results had been seen, so the gain is no test. It grew the metal in just 2 of 12 more that had been set aside as poorer tests. It grew a conducting nitride in 2 of 10 that did, and only from 450 °C. Of 28 that gave an oxide, another nitride or nothing, it wrongly grew the conductor in 11 (4 with that crowding), and nothing in 14. With O₂ or O₃ as the only co-reactant, all 12 processes of Co, Cu, Ni and W really gave oxides, but it gave the metal in 7. It was off by a mean 122 K (23% of the absolute temperature; +89 K with its sign) in 11 lowest reported temperatures of growth, most of all on the nitrides, against 79 K for guessing their median. In 11 temperatures of decomposition, many only bounds and none on Cu or Ni, it was off by 264 K (51%; +264 K), or 135 K (26%; +84 K) with graphite, against 66 K. Those figures count as 650 °C the 2 that didn't grow below that, and the 7 that didn't decompose (1 with graphite).", "Against the tabulated enthalpies of 26 whole reactions of 12 precursors (halides, carbonyls and RuO₄), for each molecule of precursor, the mean absolute error was 1.57 eV (47% of the mean size) in rev-vdW-DF2, 1.59 (47%) in r²SCAN+rVV10, 1.94 (57%) in optB88-vdW and 1.76 (52%) in RPBE. Every one was too far uphill in every method, so the methods' spread doesn't show this error. VASP repeated three of them in all but RPBE, and was a further 0.05 to 0.36 eV uphill (2% to 13% of the error). In rev-vdW-DF2, 93 differences between them of over 0.3 eV (5.1 on average) were 15% off, and 95% had the right sign. So rev-vdW-DF2 missed our pass mark (0.5 eV and 15%). For 3 that burn two precursors' ligands, the mean absolute error was 5.53 eV (8.9% of the mean size) in rev-vdW-DF2, 4.46 (7.1%) in r²SCAN+rVV10, 5.67 (9.1%) in optB88-vdW and 4.88 (7.8%) in RPBE. So rev-vdW-DF2 missed our pass mark (the same).", "Against 15 barriers of small molecules on Ru, Rh, Ir and NiAl, derived from measurements (three are those of functionals that match molecular beams, one of them RPBE), the mean absolute error was 0.41 eV (46% of the mean size) in rev-vdW-DF2, 0.50 (55%) in r²SCAN+rVV10, 0.35 (39%) in optB88-vdW and 0.16 (18%) in RPBE. On average rev-vdW-DF2 put the 7 from the gas 0.56 eV (77%) too low, the 5 splittings on the surface 0.29 eV (31%) too low and the 3 recombinations 0.28 eV (22%) too high. In rev-vdW-DF2, 29 differences between them of over 0.2 eV (0.87 on average) were 58% off, and 86% had the right sign. So rev-vdW-DF2 missed our pass mark (0.2 eV and 25%, with differences under 50% off and 85% right in sign). RPBE met it. Trends between faces are barely tested. No measured case had a halogen, a precursor or a large ligand, or was on Mo or a silicide.", "Against 9 binding energies of H, O and small molecules on Ru, Rh and Ir, derived from measurements, the mean absolute error was 0.33 eV (29% of the mean size) in rev-vdW-DF2, 0.49 (43%) in r²SCAN+rVV10, 0.33 (29%) in optB88-vdW and 0.29 (25%) in RPBE. In rev-vdW-DF2, all of them were too strong. RPBE's error is mostly that of NH₃ and two alkanes, which it binds too weakly or not at all. In rev-vdW-DF2, 7 differences between them of over 0.2 eV (0.61 on average) were 25% off, and 100% had the right sign. So rev-vdW-DF2 missed our pass mark (0.2 eV and 25%, with differences under 50% off and 85% right in sign). Trends between faces are barely tested. No measured case had a halogen, a precursor or a large ligand, or was on Mo or a compound."], "this_network": {"fragments": 84, "steps": {"with a saddle": 129}, "layers": 20}, "how_steps_are_given": "Each functional's list is the reaction energy and the barrier (electronic, in eV), and log10 of the rate constant per second at 200, 300 and 400 °C. All are for the bare face, and count from reactants that lie apart, so crowding changes them. A rate is the constant times each reactant's coverage, and a landing's is for one site at its dose's pressure. The bonds and the prefactor are rev-vdW-DF2's, and the prefactor goes with the electronic barrier at 300 °C. The lists of fastest steps rank only scissions, chosen transfers and desorption, and not additions or most other reverse steps, which may be faster.", "cycle": {"simulation": "rev-vdW-DF2's at 175 °C", "outcome": "self-limited growth, off the film's composition, with solid C favoured", "its last cycle's balance for each Cu atom, to two figures, without traces but with side reactions, which an endless supply of gas can make huge": "Cu(dmap)2(g) + 1.8 Al(CH3)3(g) → 0.95 Cu(s) + 1.8 Al(dmap)(CH3)2(g) + 0.094 Hdmap(g) + 0.1 CH3N(CH3)CH2C(CH3)O(g) + 1.9 CH3(g)", "route": "One closed route along that cycle's net flows, for one unit of Cu. Others run beside it, so its net reaction needn't be the balance.", "net": {"reaction": "Cu(dmap)2(g) + 2 Al(CH3)3(g) → Cu(s) + 2 Al(dmap)(CH3)2(g) + 2 CH3(g)", "electronic energy, and free energy at 200, 300 and 400 °C with each gas at 1 bar, in eV": {"rev-vdW-DF2": [-1.2, -1.73, -1.82, -1.91], "r²SCAN+rVV10": [-1.63, -2.16, -2.25, -2.34], "optB88-vdW": [-1.3, -1.83, -1.92, -2.01], "RPBE": [-0.95, -1.48, -1.57, -1.66]}, "agreement": "The functionals agree on the sign at 300 °C, where they differ by up to 0.68 eV, or 36% of its mean size.", "by_other_methods": {"about": "Enthalpy at 298 K, partly from measurement. The gases and the solid's free atoms are in each method, in Gaussians, with rev-vdW-DF2's vibrations. The atoms condense by their elements' measured enthalpies of sublimation (CRC Handbook, 2000), and a compound forms from its elements in rev-vdW-DF2. It has no spin–orbit coupling, whose lowering of a heavy atom would put deposition further downhill. No rate or simulation uses it. Against the tabulated enthalpies of 12 reductions of gaseous halides and oxides by H₂, the mean absolute error was 0.46 eV (20% of the mean size) in ωB97M-V, 0.55 (23%) in ωB97M(2) and 0.35 (15%) in CCSD(T). So ωB97M-V missed our pass mark (0.5 eV and 15%). On the 26 reactions by which the slabs' methods were checked, the mean absolute error was 0.72 eV (21% of the mean size) in ωB97M-V, 0.85 (25%) in ωB97M(2) and 0.32 (9.4%) in CCSD(T). No scored case had Rh or Ir.", "enthalpy_at_25_°C_eV": {"ωB97M-V": -1.34, "ωB97M(2)": -1.3}}}, "doses": [{"dose": "Cu(dmap)2", "sum": "Cu(dmap)2(g) + 2 CH3* → Cu(s) + 2 dmap* + 2 CH3(g)", "steps": [{"step": "Cu(dmap)2(g) → Cu(dmap)2*", "rev-vdW-DF2": [-5.0, 0.0, 3.7, 3.7, 3.6], "r²SCAN+rVV10": [-5.22, 0.0, 3.7, 3.7, 3.6], "optB88-vdW": [-5.29, 0.0, 3.7, 3.7, 3.6], "RPBE": [-2.72, 0.0, 3.7, 3.7, 3.6]}, {"step": "Cu(dmap)2* → Cu(dmap)* + dmap*", "rev-vdW-DF2": [-0.71, 0.6, 8.0, 9.1, 9.9], "r²SCAN+rVV10": [-0.54, 0.76, 6.3, 7.7, 8.7], "optB88-vdW": [-0.68, 0.6, 8.0, 9.1, 9.9], "RPBE": [-1.02, 0.03, 13.0, 13.1, 13.1], "bonds_at_the_saddle": "Cu–O 3.07 Å", "log10_prefactor": 14.4}, {"step": "Cu(dmap)* → Cu* + dmap*", "note": "Its top is the highest of several saddles.", "rev-vdW-DF2": [0.02, 0.54, 7.0, 7.9, 8.6], "r²SCAN+rVV10": [0.34, 0.78, 4.3, 5.8, 6.8], "optB88-vdW": [-0.05, 0.46, 7.8, 8.6, 9.2], "RPBE": [0.25, 0.64, 5.8, 7.0, 7.8], "bonds_at_the_saddle": "Cu–N 2.79 Å", "log10_prefactor": 12.7}, {"step": "CH3* → CH3(g)", "times": "2", "rev-vdW-DF2": [2.46, 2.46, -9.4, -5.0, -2.0], "r²SCAN+rVV10": [2.31, 2.31, -7.8, -3.7, -0.9], "optB88-vdW": [2.5, 2.5, -9.7, -5.3, -2.2], "RPBE": [2.09, 2.09, -5.4, -1.8, 0.8], "log10_prefactor": 16.6}, {"step": "Cu* → Cu(s)", "reaction_energy_eV": {"rev-vdW-DF2": -0.56, "r²SCAN+rVV10": -0.84, "optB88-vdW": -0.5, "RPBE": -0.47}}]}, {"dose": "Al(CH3)3", "sum": "2 Al(CH3)3(g) + 2 dmap* → 2 Al(dmap)(CH3)2(g) + 2 CH3*", "steps": [{"step": "Al(CH3)3(g) → Al(CH3)3*", "times": "2", "rev-vdW-DF2": [-1.25, 0.0, 5.0, 4.9, 4.9], "r²SCAN+rVV10": [-1.51, 0.0, 5.0, 4.9, 4.9], "optB88-vdW": [-1.26, 0.0, 5.0, 4.9, 4.9], "RPBE": [-0.37, 0.0, 2.8, 2.4, 2.1]}, {"step": "Al(CH3)3* → Al(CH3)2* + CH3*", "times": "2", "rev-vdW-DF2": [-0.28, 0.05, 12.3, 12.4, 12.4], "r²SCAN+rVV10": [-0.12, 0.11, 11.6, 11.9, 12.0], "optB88-vdW": [-0.32, 0.03, 12.5, 12.6, 12.6], "RPBE": [-0.28, 0.04, 12.4, 12.5, 12.6], "bonds_at_the_saddle": "Al–C 2.78 Å", "log10_prefactor": 12.8}, {"step": "Al(CH3)2* + dmap* → Al(dmap)(CH3)2*", "times": "2", "rev-vdW-DF2": [-0.32, 0.72, 4.5, 5.8, 6.7], "r²SCAN+rVV10": [-0.51, 0.7, 4.7, 6.0, 6.9], "optB88-vdW": [-0.29, 0.7, 4.7, 6.0, 6.9], "RPBE": [-0.14, 0.84, 3.2, 4.7, 5.8], "bonds_at_the_saddle": "Al–O 2.98 Å", "log10_prefactor": 12.1}, {"step": "Al(dmap)(CH3)2* → Al(dmap)(CH3)2(g)", "times": "2", "rev-vdW-DF2": [1.91, 1.91, -0.1, 3.3, 5.6], "r²SCAN+rVV10": [2.15, 2.15, -2.8, 1.1, 3.8], "optB88-vdW": [1.99, 1.99, -1.0, 2.5, 5.0], "RPBE": [0.21, 0.21, 13.0, 13.1, 13.1], "log10_prefactor": 20.0}]}]}, "competing_reactions": {"fastest_steps_of_each_reactant_and_ligand": {"Cu(dmap)2*": [{"step": "Cu(dmap)2* → Cu(dmap)* + dmap*", "values": "as above"}, {"step": "Cu(dmap)2* → Cu(CH3N(CH3)CH2C(CH3)O)(dmap)* + H*", "rev-vdW-DF2": [0.67, 1.88, -3.3, -0.2, 2.0], "r²SCAN+rVV10": [0.83, 2.11, -5.8, -2.3, 0.3], "optB88-vdW": [0.63, 1.87, -3.2, -0.1, 2.1], "RPBE": [0.85, -0.6, 2.0, 3.9], "bonds_at_the_saddle": "C–H 2.09 Å", "log10_prefactor": 16.3}, {"step": "Cu(dmap)2* + H* → Cu(dmap)* + Hdmap*", "rev-vdW-DF2": [0.37, 1.91, -4.7, -1.3, 1.2], "r²SCAN+rVV10": [0.43, 2.01, -5.8, -2.1, 0.4], "optB88-vdW": [0.58, 2.07, -6.5, -2.7, -0.1], "RPBE": [-0.07, 1.5, -0.4, 2.3, 4.2], "bonds_at_the_saddle": "Cu–O 2.47 Å, O–H 1.29 Å", "log10_prefactor": 15.5}, {"step": "Cu(dmap)2* → Cu(dmap)2(g)", "rev-vdW-DF2": [5.0, 5.0, -32.7, -23.6, -17.2], "r²SCAN+rVV10": [5.22, 5.22, -35.0, -25.5, -18.9], "optB88-vdW": [5.29, 5.29, -35.7, -26.1, -19.4], "RPBE": [2.72, 2.72, -8.4, -3.5, -0.1], "log10_prefactor": 20.4}], "Al(CH3)3*": [{"step": "Al(CH3)3* → Al(CH3)2* + CH3*", "values": "as above"}, {"step": "Al(CH3)3* → Al(CH3)3(g)", "rev-vdW-DF2": [1.25, 1.25, 5.7, 7.9, 9.4], "r²SCAN+rVV10": [1.51, 1.51, 2.9, 5.6, 7.4], "optB88-vdW": [1.26, 1.26, 5.6, 7.8, 9.3], "RPBE": [0.37, 0.37, 13.0, 13.1, 13.1], "log10_prefactor": 18.9}], "dmap*": [{"step": "dmap* → CH3N(CH3)CH2C(CH3)O* + H*", "rev-vdW-DF2": [0.26, -2.3, 0.4, 2.4], "r²SCAN+rVV10": [0.34, -3.0, -0.1, 1.9], "optB88-vdW": [0.18, -2.3, 0.4, 2.3], "RPBE": [0.37, 1.59, -2.0, 0.6, 2.5], "bonds_at_the_saddle": "C–H 2.02 Å", "log10_prefactor": 14.7}], "CH3*": [{"step": "CH3* → CH2* + H*", "rev-vdW-DF2": [0.47, 1.75, -4.9, -2.0, 0.1], "r²SCAN+rVV10": [0.65, 1.89, -6.4, -3.1, -0.9], "optB88-vdW": [0.37, 1.79, -5.3, -2.3, -0.1], "RPBE": [0.61, 1.88, -6.2, -3.0, -0.8], "bonds_at_the_saddle": "C–H 1.62 Å", "log10_prefactor": 13.5}, {"step": "CH3* → CH3(g)", "values": "as above"}]}, "the_precursor_alone": {"about": "One dose and purge of the precursor on the clean face at 400 °C, in rev-vdW-DF2's simulation.", "gases_given_off_less_taken_up_per_nm2": {"CH3N(CH3)CH2C(CH3)O(g)": 4600, "Cu(dmap)2(g)": -3500, "Hdmap(g)": 2400, "H2(g)": 1100, "CH3NCH2(g)": 2.9, "HCN(g)": 0.32, "CH3CCH(g)": 0.077}, "left_on_each_nm2": {"Cu*": 8.2, "O*": 3.2, "CHCC*": 3.1, "C*": 0.25}, "one_of_its_routes": "Cu(dmap)2(g) → Cu(s) + Hdmap(g) + CH3N(CH3)CH2C(CH3)O(g)", "steps": [{"step": "Cu(dmap)2(g) → Cu(dmap)2*", "values": "as above"}, {"step": "Cu(dmap)2* → Cu(dmap)* + dmap*", "values": "as above"}, {"step": "Cu(dmap)* → Cu* + dmap*", "values": "as above"}, {"step": "dmap* → CH3N(CH3)CH2C(CH3)O* + H*", "values": "as above"}, {"step": "dmap* + H* → Hdmap*", "rev-vdW-DF2": [1.08, 1.37, -1.3, 1.2, 2.9], "r²SCAN+rVV10": [0.96, 1.39, -1.6, 0.9, 2.7], "optB88-vdW": [1.26, 1.48, -2.6, 0.1, 2.0], "RPBE": [0.95, 1.37, -1.4, 1.1, 2.8], "bonds_at_the_saddle": "O–H 1.26 Å", "log10_prefactor": 13.2}, {"step": "Hdmap* → Hdmap(g)", "rev-vdW-DF2": [1.5, 1.5, 3.4, 6.0, 7.8], "r²SCAN+rVV10": [1.4, 4.4, 6.4], "optB88-vdW": [1.6, 1.6, 2.3, 5.1, 7.0], "RPBE": [0.24, 0.24, 13.0, 13.1, 13.1], "log10_prefactor": 19.1}, {"step": "CH3N(CH3)CH2C(CH3)O* → CH3N(CH3)CH2C(CH3)O(g)", "rev-vdW-DF2": [2.81, 2.81, -8.6, -3.6, -0.1], "r²SCAN+rVV10": [2.95, 2.95, -10.1, -4.8, -1.1], "optB88-vdW": [3.01, 3.01, -10.8, -5.4, -1.6], "RPBE": [1.32, 1.32, 7.3, 9.5, 11.1], "log10_prefactor": 21.1}, {"step": "Cu* → Cu(s)", "values": "as above"}]}, "by_thermodynamics": {"about": "Each reactant's most favourable overall reaction by itself or with the film, whatever its rate, among the calculated solids and this network's gases, by rev-vdW-DF2's free energy at 300 °C.", "Cu(dmap)2": {"reaction": "82/5 CuAl(s) + Cu(dmap)2(g) → 29/15 Cu9Al4(s) + 2/3 Al2O3(s) + 4/3 Al4C3(s) + 2 AlN(s) + 6 CH4(g)", "electronic energy, and free energy at 200, 300 and 400 °C with each gas at 1 bar, in eV": {"rev-vdW-DF2": [-16.67, -20.21, -20.8, -21.41], "r²SCAN+rVV10": [-18.02, -21.56, -22.15, -22.75], "optB88-vdW": [-17.95, -21.49, -22.09, -22.69], "RPBE": [-14.76, -18.3, -18.89, -19.49]}, "agreement": "The functionals agree on the sign at 300 °C, where they differ by up to 3.26 eV, or 16% of its mean size."}, "Al(CH3)3": {"reaction": "Al(CH3)3(g) → 1/4 Al4C3(s) + 9/4 CH4(g)", "electronic energy, and free energy at 200, 300 and 400 °C with each gas at 1 bar, in eV": {"rev-vdW-DF2": [-1.58, -1.92, -1.98, -2.05], "r²SCAN+rVV10": [-1.71, -2.04, -2.11, -2.17], "optB88-vdW": [-1.54, -1.87, -1.94, -2.01], "RPBE": [-1.28, -1.69, -1.75]}}}, "decomposition_in_the_gas": {"method": "Single points in Gaussian bases in our DFT code, on PBE0-D3(BJ) structures, for the single steps that a search with the learned potential OrbMol-v2 found likeliest. Saddles have transition-state theory's rates, and bonds that break without one a ceiling, from rejoining at every collision. The rates are for 10 Pa of the vapour in 100 Pa of N2, and are forward ones alone, so less is lost where the products rejoin. Surfaces, chains and routes of several steps aren't counted, and can be far faster. Against 5 measured rates of silanes' and aluminium alkyls' eliminations at high pressure, the rates were off by a mean factor of 18.1 in ωB97M-V, 19.8 in PBE0-D3(BJ) and 86.0 in r²SCAN-D4. As free-energy barriers, in ωB97M-V, 8 differences between them of over 0.2 eV (0.68 on average) were 29% off, and 100% had the right sign. So ωB97M-V missed our pass mark (tenfold, with differences under 50% off and 85% right in sign). No transition metal's rate was checked, nor the slowing at low pressure. These rates aren't in the simulation.", "Cu(dmap)2": {"fastest_at_400_°C": "Cu(dmap)2 → CuH(dmap) + CH3N(CH3)CH2C(CH3)O", "log10 of the calculated channels' forward rate per second at 200, 300 and 400 °C": {"ωB97M-V": [-3.4, -0.4, 1.7], "PBE0-D3(BJ)": [-2.5, 0.4, 2.4], "r²SCAN-D4": [-1.3, 1.3, 3.2], "ωB97M(2)": [-3.2, -0.2, 1.9]}}, "Al(CH3)3": {"fastest_at_400_°C": "Al(CH3)3 → Al(CH3)2 + CH3", "log10 of a ceiling on the calculated channels' forward rate per second at 200, 300 and 400 °C": {"ωB97M-V": [-21.6, -14.8, -9.9], "PBE0-D3(BJ)": [-18.9, -12.6, -8.1], "r²SCAN-D4": [-17.6, -11.4, -7.1], "ωB97M(2)": [-21.1, -14.3, -9.6], "CCSD(T)": [-20.3, -13.7, -9.0]}}}}, "simulated_growth": {"about": "Simulated every 25 °C. Growth is the metal's atoms a nm² in the last cycle, and counts from 0.15. It's unlimited, as in chemical vapour deposition, if it's over 30 or if a dose of the precursor by itself still deposits over a quarter as much after 200 to 1,900 s of it, on the shared steps, which lack any traps or routes that this cycle's add. That deposit may then still be changing, by tenfold or more. What one reactant deposits otherwise is named at about that share, and etching is a net loss of the metal. Such rates assume an endless supply of gas. Self-limited growth needn't be saturated, since the cycle may clear the residues that stop a reactant by itself. A window is where growth is self-limited, the metal's share of the deposit is within 9 at.% of the film's, the precursor doesn't go on depositing with its residues, and no foreign solid is named. One is named only if it's favoured at the end of every dose (in unlimited growth, of the precursor's), among the elements and the incomplete set of compounds, nearly all binary, that were calculated. The face also has to hold over one atom a nm² of each of its foreign elements, even if only in whole ligands, so a solid may be favoured within a window too. Of several, the one that gains most for each of its atoms is named, though another may be more stable. Wherever growth passed those tests as self-limited, up to five cycles were also run with the precursor's dose 100 times as long, and likewise with that of any co-reactant with Al or Zn. The precursor's part of a deposit is its metal, and that co-reactant's is all the rest. Unless that part was then under 4.5 atoms a nm², or under 7.5 times the usual growth, whole runs followed with the dose 10 and 100 times as long, and one that swings gives its mean. A rise from one length to the next is steep if each usual dose's length adds over 0.15 atoms a nm², and over a quarter of the usual growth. Growth doesn't count as self-limited where that part passes 45 atoms a nm² (80 for the precursor on a metal, with a co-reactant of Si or B, or with one of Al or Zn where the precursor alone deposits under 0.15) with or after a steep rise, even if it then levels off. Where the hundredfold dose gave under 45, but over 13.5 and over 22.5 times the usual growth, a dose 1,000 times as long was run too, which counts only if its own rise is steep. All those runs start from the clean face, which a longer dose can poison sooner, so a rise can be missed. The amounts are given up to 400 °C, and not for the further runs. All four functionals put every checked deposition from a halide, a carbonyl or RuO4 too far uphill, by about half of its enthalpy's mean size, so a lack of growth, or etching, may be false even where they agree.", "doubt": "Any metal from the precursor by itself grows at this compound face's rates, though it would soon cover the face, so such growth may be false. As the precursor lands, a ligand already lets go of much of its hold on the metal, so its binding includes that, and its first barriers aren't those of the whole molecule. Whether a search finds such a form is partly chance, and can make similar precursors' binding differ by over 2 eV. The precursor's carbon has no sink in the model's main runs, so any that stays shuts the face, and limits the growth by assumption. A lack of deposition by the precursor alone, or a window's upper end, is therefore no sign that it's stable. In the other limit, if its carbon can also become graphite with no barrier, which may be too easy, the precursor alone first goes on depositing at 175 °C in rev-vdW-DF2. Only bare C atoms and chains become graphite, so any other fragments can jam the face, and delay that by over 100 K. At 150 °C in RPBE, where no growth is given, Cu starts to deposit within 200 more cycles, though perhaps not as the pure film. A functional was run so long at one temperature at most, so growth may start late at others too. In rev-vdW-DF2 at 350 to 400 °C a dose converts or removes nearly all of the main solid in the one layer within reach, so with a deeper reach it might go on. Near or below the simulated amounts of O*, DFT's layers rebuild the face or react, so their saturation is unsure, and a real face may go on reacting.", "rev-vdW-DF2": {"outcomes": {"50 to 125 °C": "no growth of CuAl", "150 to 175 °C": "self-limited growth, off the film's composition, with solid C favoured", "200 to 325 °C": "unlimited growth, off the film's composition, with solid C favoured", "350 to 400 °C": "unlimited growth, off the film's composition, with solid C favoured; a dose converts or removes nearly all of the main solid within reach, so the amounts may depend on that assumed depth", "425 °C": "unlimited growth, off the film's composition, with solid C favoured", "450 to 500 °C": "unlimited growth, off the film's composition, with solid C favoured; a dose converts or removes nearly all of the main solid within reach, so the amounts may depend on that assumed depth", "525 °C": "unlimited growth, off the film's composition, with solid C favoured", "550 °C": "unlimited growth, off the film's composition, with solid C favoured; a dose converts or removes nearly all of the main solid within reach, so the amounts may depend on that assumed depth", "575 °C": "unlimited growth, off the film's composition, with solid Al2O3 favoured; a dose converts or removes nearly all of the main solid within reach, so the amounts may depend on that assumed depth", "600 to 650 °C": "unlimited growth, off the film's composition, with solid Al2O3 favoured"}, "°C": [100, 150, 200, 250, 300, 350, 400], "Cu in a cycle": [0, 1.8, 1.9, 2.6, 25, 240, 1200], "Al in a cycle": [0, 0.028, 0.029, 0.087, 3.4, 37, 260], "Cu from the precursor alone, with no sink for its carbon": [0, 0.046, 0.89, 2.9, 28, 220, 880], "Cu from the precursor alone, if its residues can form solids, and its carbon graphite, with no barrier": [0, 0.046, 0.89, 2.9, 29, 210, 870], "atoms from Al(CH3)3 alone, in one dose after a long exposure of the clean face": [0, 0, 0, 0, 0.028, 0.36, 3.6], "atoms a nm² in a cycle with longer doses of Cu(dmap)2": {"175 °C": {"times as long": [1, 10, 100], "Cu": [1.8, 3.0, 15], "Al": [0.031, 0.048, 0.14]}}, "still_changing_in_the_last_cycle": "150 and 200 °C", "C left in broken ligands by its first dose": [0, 0, 0, 4.3, 9.5, 9.6, 9.6], "at_125_°C_where_the_cycles_give_no_growth": {"left_on_each_nm2": {"dmap*": 4.0, "Al(dmap)*": 2.5, "Cu*": 1.1}, "most_limiting_step": "dmap* → CH3N(CH3)CH2C(CH3)O* + H*, in the dose and purge of Al(CH3)3. Made ten times faster both ways, it raises the growth a few cycles later from 0.006 to 0.088, the most of 7 tried that pile up no residue. Over the last 20 of 200 more cycles the mean growth is 0.12 with that haste, and 0.0083 without."}}, "r²SCAN+rVV10": {"outcomes": {"50 to 150 °C": "no growth of CuAl", "175 °C": "no growth of CuAl, with solid Al2O3 favoured", "200 °C": "self-limited growth, off the film's composition, with solid C favoured; a dose converts or removes nearly all of the main solid within reach, so the amounts may depend on that assumed depth", "225 °C": "self-limited growth, off the film's composition, with solid C favoured", "250 °C": "growth, off the film's composition, with solid C favoured; a dose converts or removes nearly all of the main solid within reach, so the amounts may depend on that assumed depth; the deposit rises steeply with a longer dose of Cu(dmap)2, to several layers", "275 °C": "unlimited growth, off the film's composition, with solid C favoured; a dose converts or removes nearly all of the main solid within reach, so the amounts may depend on that assumed depth", "300 °C": "unlimited growth, off the film's composition, with solid C favoured", "325 to 375 °C": "unlimited growth, with solid C favoured", "400 to 450 °C": "unlimited growth, with solid C favoured; the co-reactant by itself, from the clean face, goes on depositing its own metal", "475 °C": "unlimited growth, with solid C favoured; a dose converts or removes nearly all of the main solid within reach, so the amounts may depend on that assumed depth; the co-reactant by itself, from the clean face, goes on depositing its own metal", "500 to 575 °C": "unlimited growth, with solid Al2O3 favoured; a dose converts or removes nearly all of the main solid within reach, so the amounts may depend on that assumed depth", "600 to 625 °C": "unlimited growth, with solid Al2O3 favoured; a dose converts or removes nearly all of the main solid within reach, so the amounts may depend on that assumed depth; the co-reactant by itself, from the clean face, goes on depositing its own metal", "650 °C": "unlimited growth, off the film's composition, with solid Al2O3 favoured; the co-reactant by itself, from the clean face, goes on depositing its own metal"}, "°C": [100, 150, 200, 250, 300, 350, 400], "Cu in a cycle": [0, 0.019, 2.8, 3.7, 8.1, 53, 280], "Al in a cycle": [0, 0, 0.43, 1.6, 5.0, 50, 300], "Cu from the precursor alone, with no sink for its carbon": [0, 0.0072, 0.2, 0.73, 6.7, 51, 280], "Cu from the precursor alone, if its residues can form solids, and its carbon graphite, with no barrier": [0, 0.0072, 0.2, 0.73, 6.7, 51, 280], "atoms from Al(CH3)3 alone, in one dose after a long exposure of the clean face": [0, 0, 0, 0.043, 0.8, 9.1, 72], "atoms a nm² in a cycle with longer doses of Cu(dmap)2": {"225 °C": {"times as long": [1, 10, 100], "Cu": [3.3, 7.3, 46], "Al": [1.1, 2.4, 3.9]}, "250 °C, where a longer dose's amounts are still changing": {"times as long": [1, 10, 100], "Cu": [3.7, 14, 110], "Al": [1.6, 5.9, 15]}}, "C left in broken ligands by its first dose": [0, 0, 0, 1.2, 8.8, 7.5, 7.3], "at_175_°C_where_the_cycles_give_no_growth": {"left_on_each_nm2": {"dmap*": 3.3, "Al(dmap)*": 2.5, "Cu*": 2.2}, "most_limiting_step": "dmap* → CH3N(CH3)CH2C(CH3)O* + H*, in the dose and purge of Al(CH3)3. Made ten times faster both ways, it raises the growth a few cycles later from 0.14 to 2.6, the most of 7 tried that pile up no residue. Over the last 20 of 200 more cycles the mean growth is 2.5 with that haste, and 0.14 without."}}, "optB88-vdW": {"outcomes": {"50 to 125 °C": "no growth of CuAl", "150 °C": "no growth of CuAl, with solid Al2O3 favoured", "175 °C": "unlimited growth, off the film's composition, with solid Al2O3 favoured", "200 to 450 °C": "unlimited growth, off the film's composition, with solid C favoured", "475 to 575 °C": "unlimited growth, off the film's composition, with solid C favoured; a dose converts or removes nearly all of the main solid within reach, so the amounts may depend on that assumed depth", "600 to 650 °C": "unlimited growth, off the film's composition, with solid Al2O3 favoured"}, "°C": [100, 150, 200, 250, 300, 350, 400], "Cu in a cycle": [0, 0.021, 2.3, 1.3, 9.4, 70, 630], "Al in a cycle": [0, 0, 0.019, 0.033, 1.6, 23, 180], "Cu from the precursor alone, with no sink for its carbon": [0, 0, 0.76, 1.5, 10, 130, 710], "Cu from the precursor alone, if its residues can form solids, and its carbon graphite, with no barrier": [0, 0, 0.76, 1.5, 10, 130, 710], "atoms from Al(CH3)3 alone, in one dose after a long exposure of the clean face": [0, 0, 0, 0, 0, 0.28, 2.8], "still_changing_in_the_last_cycle": "150 and 225 °C", "C left in broken ligands by its first dose": [0, 0, 0, 4.0, 9.8, 9.6, 9.7], "at_150_°C_where_the_cycles_give_no_growth": {"left_on_each_nm2": {"dmap*": 4.0, "Cu*": 3.0, "Al(dmap)*": 2.5}, "most_limiting_step": "dmap* → CH3N(CH3)CH2C(CH3)O* + H*, in the dose and purge of Cu(dmap)2. Made ten times faster both ways, it raises the growth a few cycles later from 0.023 to 0.14, the most of 7 tried that pile up no residue. Over the last 20 of 200 more cycles the mean growth is 0.27 with that haste, and 0.038 without."}}, "RPBE": {"outcomes": {"50 to 150 °C": "no growth of CuAl", "175 °C": "self-limited growth, off the film's composition, with solid C favoured", "200 to 225 °C": "unlimited growth, off the film's composition, with solid C favoured", "250 °C": "unlimited growth, off the film's composition, with solid C favoured; a dose converts or removes nearly all of the main solid within reach, so the amounts may depend on that assumed depth", "275 to 425 °C": "unlimited growth, off the film's composition, with solid C favoured", "450 to 625 °C": "unlimited growth, off the film's composition, with solid Al2O3 favoured", "650 °C": "unlimited growth, off the film's composition, with solid C favoured"}, "°C": [100, 150, 200, 250, 300, 350, 400], "Cu in a cycle": [0, 0, 1.6, 8.4, 69, 360, 2400], "Al in a cycle": [0, 0, 0.074, 2.6, 26, 160, 1100], "Cu from the precursor alone, with no sink for its carbon": [0, 0, 0.5, 7.1, 82, 650, 3600], "Cu from the precursor alone, if its residues can form solids, and its carbon graphite, with no barrier": [0, 0, 0.5, 7.1, 82, 650, 3600], "atoms from Al(CH3)3 alone, in one dose after a long exposure of the clean face": [0, 0, 0, 0.014, 0.28, 3.4, 27], "C left in broken ligands by its first dose": [0, 0, 0, 0, 0, 0, 0], "at_150_°C_where_the_cycles_give_no_growth": {"left_on_each_nm2": {"Cu*": 2.9, "Al(dmap)*": 2.5, "dmap*": 1.7, "Cu(dmap)*": 0.74}, "Cu in a cycle, as the mean of the last 20 of 200 more": 1.3}}, "rev-vdW-DF2, if every adsorbate crowds every other": {"50 to 175 °C": "no growth of CuAl", "200 to 225 °C": "no growth of CuAl, with solid Al2O3 favoured", "250 °C": "no growth of CuAl, with solid C favoured", "275 to 325 °C": "unlimited growth, off the film's composition, with solid C favoured", "350 °C": "unlimited growth, off the film's composition, with solid C favoured; the co-reactant by itself, from the clean face, goes on depositing its own metal", "375 °C": "unlimited growth, with solid C favoured; the co-reactant by itself, from the clean face, goes on depositing its own metal", "400 °C": "unlimited growth, with solid C favoured; a dose converts or removes nearly all of the main solid within reach, so the amounts may depend on that assumed depth; the co-reactant by itself, from the clean face, goes on depositing its own metal", "425 to 475 °C": "unlimited growth, with solid C favoured; a dose converts or removes nearly all of the main solid within reach, so the amounts may depend on that assumed depth", "500 °C": "unlimited growth, off the film's composition, with solid C favoured", "525 to 650 °C": "unlimited growth, off the film's composition, with solid Al2O3 favoured"}}, "one_simulated_cycle": {"about": "Cycle 100 of rev-vdW-DF2's simulation at 175 °C, on each nm². Only the largest amounts are given.", "doses": [{"dose": "Cu(dmap)2", "gases_given_off_less_taken_up": {"CH3(g)": 3.4, "Cu(dmap)2(g)": -1.8, "CH3N(CH3)CH2C(CH3)O(g)": 0.19, "Hdmap(g)": 0.17, "Al(dmap)(CH3)2(g)": 0.12, "Al(CH3)3(g)": 0.04, "H2(g)": 0.0089}, "left_after_its_purge": {"Cu*": 8.1, "dmap*": 3.1, "CH2*": 0.42, "Al(dmap)(CH3)2*": 0.087}, "change_in_solids": {"Cu(s)": 2.5, "Cu3Al(s)": -0.17, "Cu9Al4(s)": -0.021}}, {"dose": "Al(CH3)3", "gases_given_off_less_taken_up": {"Al(CH3)3(g)": -3.4, "Al(dmap)(CH3)2(g)": 3.2}, "left_after_its_purge": {"Cu*": 8.1, "CH3*": 3.9, "CH2*": 0.42}, "change_in_solids": {"Cu(s)": -0.78, "Cu3Al(s)": 0.19, "Cu9Al4(s)": 0.023}}]}, "simulated_window_up_to_400_°C": {"rev-vdW-DF2": "none", "r²SCAN+rVV10": "none", "optB88-vdW": "none", "RPBE": "none", "agreement": "No functional has one.", "rev-vdW-DF2, if every adsorbate crowds every other": "none", "self-limited growth, without the window's other conditions": {"rev-vdW-DF2": "150 to 175 °C", "r²SCAN+rVV10": "200 to 225 °C", "optB88-vdW": "none", "RPBE": "175 °C"}}}